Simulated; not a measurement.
{"formula": "CrNb3S6", "space_group": "P6_322", "property": "pair of antisites", "of": {"defect": "Cr and Nb on each other's sites", "charge": 0}, "method": {"name": "r²SCAN supercell, relaxed in a fixed cell", "program": "dft", "known_error": "It wasn't checked against measurement; in our tests larger cells changed it by up to 0.52 eV, and may change it by more where the two atoms aren't neighbours or leave their sites."}, "notes": ["Two nearby atoms of unlike elements, from among Cr and Nb, were exchanged in a ferromagnetic supercell of 60 atoms that repeats every 10.0 Å, and all atoms were relaxed in the fixed cell.", "An element's sites are numbered in the order in which the structure lists them.", "The remaining notes are on the crystal's structure and ground state.", "Without a U, r²SCAN can turn an insulating sulfide or selenide with moments into a metal, as r²SCAN did GaV₄S₈ in our tests, though most such metals had no gap in HSE06 either.", "r²SCAN can give a metal moments that are too large, or that the real one lacks, and can choose the wrong order."], "values": {"energy_to_exchange_two_nearby_atoms_eV": 2.15}, "structure": {"cell": {"a": 5.786, "c": 12.206}, "sites": [["Cr", "2c", "1/3", "2/3", 0.25], ["Nb", "2a", 0, 0, 0], ["Nb", "4f", "1/3", "2/3", 0.5036], ["S", "12i", 0.0035, 0.3349, 0.1288]], "relaxed_in": "r²SCAN", "starting_structure": "a calculated one from the Materials Project"}, "ground_state": {"method": "r²SCAN", "program": "dft", "energy_above_hull_meV_per_atom": 0, "magnetic_order": "ferromagnetic"}, "notes_on_the_results": {"notes": ["The cheapest pair is Cr–Nb1 (4.52 Å), whose exchange takes 2.15 eV.", "The mean distance to the atoms that were nearest to each site goes from 2.42 to 2.48 Å with Nb on Cr's site (6 S) and from 2.49 to 2.42 Å with Cr on Nb1's site (6 S).", "The exchanged atoms' moments: Nb +1.0 μB, against +0.0 on its own site; Cr +2.2 μB, against +2.8 on its own site. Each is counted in a sphere whose size follows the atom's shortest bond, so part of a change can come from that.", "A learned potential (PET-OMat) gave DFT its first guesses, and found no other low minimum by pushing the atoms around this pair, leaving aside any in which it goes back. Also relaxed: Cr–Nb2 (3.10 Å), 0.13 eV higher."]}, "run_times": {"this_property": ["The learned potential PET-OMat, relaxations of a supercell with an antisite pair (60 atoms, 2 defect positions): 19 s on 16 vCPUs (Intel Xeon).", "r²SCAN relaxation in a fixed cell, 5 runs (60 atoms, 3×3×3 k-mesh, spin-polarised): from 82 s to 3.3 min (both of those: 6 steps) on 16 vCPUs (AMD EPYC), summing to 10 min.", "r²SCAN single point, 8 runs (spin-polarised): from 25 s (20 atoms, 540 k-points) to 8.1 min (60 atoms, 180 k-points) on 16 vCPUs (AMD EPYC), summing to 17 min.", "r²SCAN single point (20 atoms, 81 k-points, spin-polarised): 34 s on 4 vCPUs (AMD EPYC).", "Together these used 7.6 vCPU-hours.", "Its runs, timed or not, include those on the perfect crystal."]}}